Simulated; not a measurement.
{"reaction": "AlMe(NMe2)2 → AlMe(NMe2) + NMe2", "what": "Loss of NMe2 from bis(dimethylamido)(methyl)aluminium as a radical, in the gas", "ligands": {"Me": "methyl", "NMe2": "dimethylamido"}, "about": "Each species is calculated as one uncharged molecule in vacuum, in its lowest form found, whatever its form in a real solid, liquid or vapour. Molecules are chosen to fill series, and some have never been made.", "series": ["Loss of NMe2 from MMe(NMe2)2 as a radical, in the gas", "Loss of X from AlMeX2 as a radical, in the gas", "Loss of NMe2 from Al(NMe2)2Z as a radical, in the gas", "Loss of NMe2 from Al(NMe2)ₙMe₃₋ₙ as a radical, in the gas"], "method": {"program": "The DFT code, in Gaussian basis sets, with all electrons and scalar relativity (X2C).", "structures": "Shapes, conformers and spins were searched with the learned potential OrbMol-v2. The lowest few of each spin were then relaxed in PBE0-D3(BJ), which also gave the harmonic vibrations. That used x2c-TZVPPall on C and H, and the energies' basis on other atoms.", "energies": "Single points on those structures, each with a search for lower electronic states, in x2c-TZVPPall (quadruple zeta from K on) with added diffuse functions, and with no counterpoise correction. Open shells are unrestricted, and so is a singlet where that lowers it. Each species has the spin that is lowest in ωB97M-V, which is the main method. ωB97M(2) is a double hybrid.", "CCSD(T)": "On restricted Hartree–Fock orbitals, in x2c-TZVPPall, plus MP2's change on going to x2c-QZVPPall with added diffuse functions. Hf to Hg instead have cc-pwCVTZ-PP and cc-pwCVQZ-PP, with core potentials. The valence is correlated, with any shells just under it, and the rest is frozen. It isn't extrapolated to a complete basis.", "thermal_terms": "An ideal gas at 1 bar, of rigid rotors with PBE0-D3(BJ)'s unscaled harmonic vibrations. The entropy of modes under about 100 cm⁻¹ is damped by Grimme's formula. Only one conformer counts, so entropies and free energies of floppy molecules are rough. All the methods share these terms, and the spin–orbit shift.", "charges_and_bond_orders": "Intrinsic charges and spin populations come from the DFT code's own form of intrinsic atomic orbitals, and bond orders are Wiberg–Mayer indices in similar orbitals.", "spin_orbit_coupling": "Only degenerate radicals' first-order lowering is counted, from their PBE0 orbitals, or for a free atom from the DFT code's built-in PBE atom."}, "check_against_measurements": "This reaction counts as unchecked, as the check had too few cases like it. On 36 measured main-group bond enthalpies (nearly all to H, halogens or alkyls, and none of them to Ga or In), ωB97M-V is off by a mean of 10 kJ/mol (3.1%), and passes the marks that were set beforehand.", "check_of_the_search": "Of 139 random reactions that were searched again, with 2.5 times the effort and other random starts, 0 of 263 species and 2 of 32 saddles came out over 4 kJ/mol lower. The largest fall in a barrier was 41 kJ/mol (13%). The reaction enthalpies moved by a mean of 0.1 kJ/mol (0.04%). That leaves out 1 whose repeat hadn't ended.", "products_less_reactants": {"enthalpy_at_298_K_kJ_per_mol": {"ωB97M-V": 391.1, "PBE0-D3(BJ)": 359.5, "r²SCAN-D4": 349.9, "ωB97M(2)": 387.2, "CCSD(T)": 386.2}, "agreement": "The 5 values agree on its sign. They span 41 kJ/mol, or 11% of ωB97M-V's.", "its_parts_kJ_per_mol": {"ωB97M-V electronic energy": 404.3, "spin–orbit shift": 0.0, "PBE0-D3(BJ) zero-point energy": -15.6, "heating to 298 K": 2.4}, "PBE0-D3(BJ)_entropy_at_298_K_J_per_mol_K": 191, "ωB97M-V_Gibbs_energy_at_1_bar_kJ_per_mol": {"298 K": 334, "500 K": 295, "700 K": 256}, "D3(BJ)_dispersion's_part_of_PBE0's_value_kJ_per_mol": 11.8}, "the_broken_bond_in_PBE0-D3(BJ)": {"ligand": "NMe2", "distances_Å": {"Al–N": 1.782}, "bond_order": 0.88, "relaxed_force_constant_N_per_m": 366, "ligand's_intrinsic_charge_e": -0.39, "ligand's_Bader_charge_e": -0.81, "electronic_energy_to_part_the_unrelaxed_fragments_kJ_per_mol": 377, "their_relaxation_afterwards_kJ_per_mol": {"the rest": -4, "the ligand": -1}}, "ceilings_on_the_rate": {"method": "A rough ceiling, as no path was searched: the equilibrium constant, times the rate at which the two products would rejoin if every collision of hard spheres 5 Å across did so, and at most kT/h. A barrier to rejoining, a change of spin or the need to line up makes the real rate lower, perhaps by powers of ten. It's the forward rate alone, in the high-pressure limit, so a small molecule at a reactor's pressure can be far slower, and a surface far faster. The rates aren't checked against measurements, and an error of 10 kJ/mol changes one 8-fold at 300 °C. The methods share their entropies, whose error can be tenfold too, and isn't in the spread.", "200 °C": {"log10_of_the_rate_per_s": {"ωB97M-V": -23.2, "PBE0-D3(BJ)": -19.8, "r²SCAN-D4": -18.7, "ωB97M(2)": -22.8, "CCSD(T)": -22.7}, "spread_across_methods_in_powers_of_ten": 4.5, "in_ωB97M-V": {"set_by": "the products' parting", "ΔH_kJ_per_mol": 390, "log10_of_the_prefactor_of_exp(−ΔH/RT)_per_s": 19.8}}, "300 °C": {"log10_of_the_rate_per_s": {"ωB97M-V": -15.7, "PBE0-D3(BJ)": -12.9, "r²SCAN-D4": -12.0, "ωB97M(2)": -15.4, "CCSD(T)": -15.3}, "spread_across_methods_in_powers_of_ten": 3.8, "in_ωB97M-V": {"set_by": "the products' parting", "ΔH_kJ_per_mol": 389, "log10_of_the_prefactor_of_exp(−ΔH/RT)_per_s": 19.7}}, "400 °C": {"log10_of_the_rate_per_s": {"ωB97M-V": -10.5, "PBE0-D3(BJ)": -8.0, "r²SCAN-D4": -7.3, "ωB97M(2)": -10.2, "CCSD(T)": -10.1}, "spread_across_methods_in_powers_of_ten": 3.2, "in_ωB97M-V": {"set_by": "the products' parting", "ΔH_kJ_per_mol": 388, "log10_of_the_prefactor_of_exp(−ΔH/RT)_per_s": 19.6}}}, "species": [{"species": "AlMe(NMe2)2", "name": "bis(dimethylamido)(methyl)aluminium", "formula": "C5H15AlN2", "spin": "singlet", "starts_relaxed": {"by the learned potential": 32, "by DFT, until clearly higher": 1}, "in_PBE0-D3(BJ)": {"bonds_to_the_centre": [{"ligand": "Me", "count": 1, "distances_Å": {"Al–C": 1.952}, "bond_order": 0.84, "relaxed_force_constant_N_per_m": 232, "ligand's_intrinsic_charge_e": -0.38}, {"ligand": "NMe2", "count": 2, "distances_Å": {"Al–N": 1.782}, "bond_order": 0.88, "relaxed_force_constant_N_per_m": 366, "ligand's_intrinsic_charge_e": -0.39}], "angles_degrees": {"C–Al–N": [119, 121], "N–Al–N": [120]}, "centre's_charge_e": {"intrinsic": 1.16, "Bader": 2.38}, "dipole_moment_D": 0.15, "highest_filled_level_eV": -5.84, "orbital_gap_eV": 5.51, "zero_point_energy_kJ_per_mol": 526.2, "entropy_at_298_K_J_per_mol_K": 452, "strongest_harmonic_infrared_bands_[cm⁻¹,km/mol]": [[1026, 267], [1229, 136], [1316, 128], [2969, 460], [2999, 217]], "atoms_Å": "Al 0.000 0.000 0.000; C -0.633 -1.804 0.392; H -1.669 -1.806 0.739; H -0.570 -2.468 -0.472; H -0.032 -2.260 1.185; C 1.786 1.477 -1.701; N 0.918 0.347 -1.488; C 0.879 -0.517 -2.641; H 1.422 2.137 -2.502; H 2.796 1.151 -1.991; H 1.887 2.075 -0.794; H 0.487 0.003 -3.528; H 0.240 -1.384 -2.462; H 1.879 -0.890 -2.903; C -0.265 2.719 0.928; N -0.333 1.302 1.170; C -0.748 1.009 2.519; H 0.504 3.211 1.542; H -1.222 3.207 1.164; H -0.043 2.931 -0.118; H -1.727 1.453 2.747; H -0.829 -0.069 2.680; H -0.036 1.400 3.262"}}, {"species": "AlMe(NMe2)", "name": "(dimethylamido)(methyl)aluminium", "formula": "C3H9AlN", "spin": "doublet", "⟨S²⟩_in_ωB97M-V": 0.752, "starts_relaxed": {"by the learned potential": 24, "by DFT, until clearly higher": 1}, "in_PBE0-D3(BJ)": {"bonds_to_the_centre": [{"ligand": "Me", "count": 1, "distances_Å": {"Al–C": 1.972}, "bond_order": 0.88, "relaxed_force_constant_N_per_m": 203, "ligand's_intrinsic_charge_e": -0.36}, {"ligand": "NMe2", "count": 1, "distances_Å": {"Al–N": 1.786}, "bond_order": 0.97, "relaxed_force_constant_N_per_m": 358, "ligand's_intrinsic_charge_e": -0.36}], "angles_degrees": {"C–Al–N": [117]}, "centre's_charge_e": {"intrinsic": 0.73, "Bader": 1.53}, "centre's_intrinsic_spin_population": 0.86, "dipole_moment_D": 0.58, "highest_filled_level_eV": -5.21, "orbital_gap_eV": 3.34, "zero_point_energy_kJ_per_mol": 307.9, "entropy_at_298_K_J_per_mol_K": 364, "strongest_harmonic_infrared_bands_[cm⁻¹,km/mol]": [[701, 52], [1017, 116], [1219, 65], [2978, 208], [3012, 92]], "atoms_Å": "Al 0.000 0.000 0.000; C 0.415 1.663 -0.977; H -0.078 1.654 -1.954; H 1.493 1.743 -1.145; H 0.088 2.554 -0.440; C 0.252 -2.841 -0.189; N 0.481 -1.540 -0.767; C 1.153 -1.623 -2.042; H 1.195 -3.380 -0.020; H -0.257 -2.751 0.773; H -0.369 -3.471 -0.840; H 1.316 -0.629 -2.464; H 0.568 -2.203 -2.770; H 2.133 -2.112 -1.951"}}, {"species": "NMe2", "name": "dimethylaminyl radical", "formula": "C2H6N", "smiles": "C[N]C", "spin": "doublet", "⟨S²⟩_in_ωB97M-V": 0.754}], "run_times": ["search over shapes, conformers and spins, with the learned potential OrbMol-v2, 3 runs (9 to 23 atoms): 11 to 139 s each on 4 vCPUs (AMD EPYC).", "PBE0-D3(BJ) relaxations and vibrations, in the DFT code (23 atoms): 110 s on 8 vCPUs (AMD EPYC).", "single points in four functionals, with PBE0's charges and bond orders, in the DFT code (23 atoms): 84 s on 8 vCPUs (AMD EPYC).", "PBE0-D3(BJ) relaxations and vibrations, in the DFT code, 2 runs (9 to 14 atoms): 16 to 111 s each on 4 vCPUs (AMD EPYC).", "single points in four functionals, with PBE0's charges and bond orders, in the DFT code, 2 runs (9 to 14 atoms): 31 to 65 s each on 4 vCPUs (AMD EPYC).", "CCSD(T) in a triple-zeta basis, and MP2 in a quadruple-zeta one, in the DFT code (23 atoms): 235 s on 32 vCPUs (AMD EPYC).", "CCSD(T) in a triple-zeta basis, and MP2 in a quadruple-zeta one, in the DFT code (14 atoms): 133 s on 16 vCPUs (AMD EPYC).", "CCSD(T) in a triple-zeta basis, and MP2 in a quadruple-zeta one, in the DFT code (9 atoms): 28 s on 8 vCPUs (AMD EPYC).", "PBE0-D3(BJ) single points of the two unrelaxed fragments, in the DFT code (14 atoms): 9 s on 4 vCPUs (AMD EPYC)."]}